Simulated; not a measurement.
{"formula": "Np2Ti2O5S2", "space_group": "I4/mmm", "property": "Bader charges", "method": {"name": "r²SCAN, with Bader's analysis of the density", "program": "our DFT code", "known_error": "In our tests on over 100 crystals, our DFT code's and VASP's mean charges of an element differed by 0.01 e in the median, and by about 0.3 e at most, in perchlorates, where our DFT code's match a calculation with all the electrons."}, "notes": ["Sites are numbered by element in the order of the structure's list, and are given only where an element's atoms differ by 0.05 e or more.", "A Bader charge is not an oxidation state: in a salt it's usually smaller, and in an alloy it also counts how the atoms share the space.", "Our own script averages the atoms' charges, and gives any maximum of the density on a bond between two like atoms of a non-metal or metalloid to those atoms.", "The values leave out spin–orbit coupling.", "The remaining notes are on the crystal's structure and ground state.", "A partly filled 5f shell has several states in r²SCAN, and a calculation can end in one that is up to 0.1 eV per atom above the lowest, with another gap and another ranking of the magnetic orders.", "The ground state's moments on neptunium are the spins alone, without the orbital moments that spin–orbit coupling brings. The real moments on neptunium, and their order, may be quite different, or they may vanish.", "r²SCAN puts the filled 5f levels of neptunium too high and the empty ones too low, so the real gap may be much wider than r²SCAN's, as it was by 1.5 to 2 eV in our tests of three dioxides.", "r²SCAN can choose the wrong magnetic order, or give one to a crystal that really has none."], "caution": "The crystal's structure or ground state is in some doubt; see the notes after the results.", "structure": {"cell": {"a": 3.854, "c": 23.021}, "sites": [["Np", "4e", 0, 0, 0.335], ["Ti", "4e", 0, 0, 0.0781], ["O", "2a", 0, 0, 0], ["O", "8g", 0, 0.5, 0.0975], ["S", "4e", 0, 0, 0.204]], "relaxed_in": "r²SCAN", "starting_structure": "a calculated one from the Alexandria database"}, "values": {"mean_charges_e": {"Np": 2.05, "Ti": 2.27, "O": -1.24, "S": -1.23}, "charges_of_unlike_sites_e": {"O1": -1.09, "O2": -1.28}, "mean_basin_volumes_Å3": {"Np": 17.5, "Ti": 7.6, "O": 14.5, "S": 22.7}}, "ground_state": {"method": "r²SCAN", "program": "our DFT code", "energy_above_hull_meV_per_atom": 0, "magnetic_order": "ferromagnetic", "kind_of_order_is_decided_in_this_method": false}, "notes_on_the_results": {"notes": ["The remaining notes are on the crystal's structure and ground state.", "The magnetic order is undecided, since the lowest states are too close to rank with confidence.", "A distortion to a lower symmetry strains the crystal by up to 0.6% and shifts atoms by up to 0.03 Å, which is averaged out in the structure that is given."]}, "run_times": {"this_property": ["Our DFT code, r²SCAN single point with Bader charges (22 atoms, 315 k-points, spin-polarised): 4.0 min on 16 vCPUs (Intel Xeon)."]}}